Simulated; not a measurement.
{"formula": "Cs3Au3As2", "space_group": "R-3m", "property": "orbital make-up of the electronic states", "method": {"name": "r²SCAN+rVV10, with Löwdin's projections of the states", "program": "our DFT code", "known_error": "In our tests on 61 crystals, our DFT code and VASP agreed within 0.05 eV on a centre and 1 point on a share nine times in ten, but another choice of orbitals often changes a share by 10 to 60% of itself, and typically moves a centre by 0.1 eV, or by 0.3 for an early metal's d and 0.7 for a metal's p."}, "notes": ["Our DFT code projects the states on free atoms' orbitals, made orthogonal by Löwdin's method, and our own script averages over energy, so counts and shares are approximate.", "A shell's centre is the mean energy of the middle 80% of its filled states, over all its element's atoms, and its marks are the means around their 10% and 90% points. Its count includes its share of the bonds, so a formally empty shell has one too.", "Energies are from the valence-band top, and states are counted down to −12 eV, or −17 for Cs 5p, As 4s and As 4p. A shell may have gaps between its marks, so its centre is a mean and needn't be a level. Weight in a distant band can pull a mark far out, and the centre too.", "The shares of the highest filled and the lowest empty state are means over any states that are degenerate with them. Those within 0.3 eV can differ, since a flatter band nearby can outweigh that state.", "The empty d shell of Cs isn't projected on, so the other atoms' shares take in part of that weight.", "These states are calculated without spin–orbit coupling, which would split Au 5d and Cs 5p.", "The remaining notes are on the crystal's structure and ground state.", "The gap in r²SCAN+rVV10 is typically 20 to 30% too narrow, by our tests.", "With spin–orbit coupling a gap in r²SCAN+rVV10 is usually too narrow, so it needn't be nearer the real one than the gap without."], "caution": "Some of these results are doubtful; see the notes after them.", "values": {"filled_shells": {"Cs 5p": {"electrons_per_atom": 6.0, "centre_eV": -9.33, "lower_mark_eV": -9.9, "upper_mark_eV": -8.8}, "Au 5d": {"electrons_per_atom": 9.8, "centre_eV": -3.46, "lower_mark_eV": -4.7, "upper_mark_eV": -2.2}, "As 4s": {"electrons_per_atom": 1.7, "centre_eV": -10.13, "lower_mark_eV": -11.2, "upper_mark_eV": -4.7}, "As 4p": {"electrons_per_atom": 4.2, "centre_eV": -1.91, "lower_mark_eV": -5.0, "upper_mark_eV": -0.3}}, "shares_within_0.3_eV_of_the_valence_band_top_percent": {"As 4p": 73, "Au 5d": 18, "the rest": 9}, "shares_within_0.3_eV_of_the_conduction_band_bottom_percent": {"As 4p": 6, "As 4s": 1, "Au 5d": 1, "the rest": 92}, "shares_of_the_highest_filled_state_percent": {"As 4p": 79, "Au 5d": 16, "the rest": 5}, "shares_of_the_lowest_empty_state_percent": {"As 4p": 15, "As 4s": 3, "the rest": 82}}, "structure": {"cell": {"a": 6.515, "c": 21.094}, "sites": [["Cs", "3a", 0, 0, 0], ["Cs", "6c", 0, 0, 0.413], ["Au", "9d", 0.5, 0, 0.5], ["As", "6c", 0, 0, 0.2443]], "relaxed_in": "r²SCAN+rVV10", "starting_structure": "a calculated one, made by putting other elements into a structure from the Materials Project or the Crystallography Open Database and relaxing it with the learned potential PET-OMat"}, "ground_state": {"method": "r²SCAN+rVV10", "program": "our DFT code", "energy_above_hull_meV_per_atom": 0, "magnetic_order": "none"}, "notes_on_the_results": {"notes": ["The highest energy at which Cs 5p holds most of the states is −8.60 eV, and the next band begins 3.30 eV above that.", "The rest of the states lies in shells that aren't named, such as most elements' outer s, or in no orbital, as between the atoms. At the conduction-band bottom it is so large that the named shells are a poor description. Most metals' empty p shells aren't projected on, so their neighbours' counts and shares take in part of that weight."]}, "run_times": {"this_property": ["Our DFT code, r²SCAN+rVV10 single point with density of states (8 atoms, 5×5×5 k-mesh, 10×10×10 k-mesh for the density of states): 12 s on 16 vCPUs (AMD EPYC)."]}}